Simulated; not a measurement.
{"formula": "LiAlO2", "space_group": "P4_12_12", "property": "sound speeds, the Debye temperature, and rough estimates of the thermal conductivity", "method": {"name": "Christoffel's equation for sound, starting from the crystal as relaxed in vdW-DF-cx", "program": "VASP 6.6.1", "run_in": "vdW-DF-cx", "by_quantity": ["Debye temperature, longitudinal speed of sound, transverse speed of sound: vdW-DF-cx, from the elastic constants"], "in_general": "The elastic constants, from strained cells in the ground state's own method, give the speeds and the Debye temperature. Cahill's model gives the conductivity of a glass, and Slack's formula a rough one for the crystal, with no scattering calculated and the anharmonicity guessed from Poisson's ratio. In our test on 51 measured crystals, with r²SCAN's elastic constants, Slack's was typically off by a factor of 2.6, either way. The ground state's own program gives the stresses. Our own scripts fit the elastic constants to them, and apply the published formulas."}, "structure": {"cell": {"a": 5.189, "c": 6.306}, "sites": [["Li", "4a", 0.187, 0.187, 0], ["Al", "4a", 0.8239, 0.8239, 0], ["O", "8b", 0.1646, 0.7919, 0.9786]], "relaxed_in": "vdW-DF-cx", "starting_structure": "a measured one from the Crystallography Open Database"}, "values": {"longitudinal_sound_speed_of_a_polycrystal_in_km/s": 7.85, "shear_sound_speed_of_a_polycrystal_in_km/s": 4.35, "Debye_mean_of_the_sound_speeds_in_km/s": 4.82, "highest_sound_speed_in_any_direction_in_km/s": 8.29, "lowest_sound_speed_in_any_direction_in_km/s": 3.43, "acoustic_impedance_of_a_polycrystal_in_MRayl": 20.3, "Debye_temperature_from_the_elastic_constants_in_K": 653, "least_lattice_thermal_conductivity_at_300_K_by_Cahill's_model_in_W/(m_K)": 1.43, "lattice_thermal_conductivity_at_300_K_by_Slack's_formula_in_W/(m_K)": 6.1}, "notes_on_the_results": {"notes": ["Sound, from the elastic constants by VASP's vdW-DF-cx: in a polycrystal 7.85 km/s lengthwise and 4.35 in shear, from a bulk modulus of 94.0 GPa, a shear modulus of 48.8 GPa and a density of 2.58 g/cm³. Its acoustic impedance is 20.3 MRayl.", "The three waves' speeds in km/s are 7.12, 4.87 and 4.79 along a; 8.11, 4.79 and 4.79 along c. Over all directions they range from 3.43 to 8.29.", "Debye temperature: 653 K, from a mean speed of 4.82 km/s, which is over the single crystal's directions and weights the slowest waves most.", "Cahill's model gives 1.43 W/(m K) at 300 K for the conductivity that its lattice would have as a glass, which is roughly the least that it could have.", "Slack's formula gives 6.1 W/(m K) at 300 K, for 16 atoms in the primitive cell and a Grüneisen parameter of 1.65, which is only guessed from Poisson's ratio, 0.28. No scattering of phonons was calculated."]}, "run_times": {"this_calculation": ["The learned potential PET-OMat, finite-difference Hessian to precondition DFT's relaxation, 5 runs (16 atoms): 9 to 10 s each on 4 vCPUs (Intel Xeon), summing to 47 s.", "VASP, vdW-DF-cx relaxation in a fixed cell for the elastic constants, 5 runs (16 atoms, 96 k-points): from 45 s (2 steps) to 95 s (3 steps) on 32 vCPUs, summing to 6.4 min.", "Together these used 3.5 vCPU-hours."]}}